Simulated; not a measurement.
{"series": "Scattering at CoSi2(111), ending in Si that lies 0.77 Å above the next layer, of Co, with an ordered layer", "what_changes": "the layer", "about": "These values are gathered from the members' own records, and the series may have further members that aren't given here. A pair of members is compared in the methods that have both. The methods disagree on it if two put it in opposite orders, each by more than any stated margin, and it's otherwise too close to tell if one is within that margin. Signs are counted likewise. A percentage is null where the mean size is within the margin. Agreement between methods doesn't show that they're right.", "quantities": [{"quantity": "drift_lost", "methods_and_checks": [{"for": ["flat and bare"], "about": "Plane-wave PAW DFT in the DFT code gave the probabilities with which the face reflects each Bloch state at the Fermi level of a half-infinite crystal into each other one. Boltzmann's equation then gave what that costs a current along the face, with the crystal's own band velocities and one mean free path for all states. Nothing is fitted. Each face is flat, and was relaxed in r²SCAN in its smallest repeat. All methods share those structures. Faces and their endings were chosen by their geometry, and not by their energies. drift_lost is 0 for a face that keeps every electron's velocity along it, and 1 for a diffuse one, and it passes 1 where electrons are turned back. One minus it is the specularity that gives a thick film the same resistivity under Fuchs' boundary condition on this crystal's own Fermi surface. That isn't the one that the free-electron formula would fit, nor the share that keeps its wavevector. The added resistivity times the thickness is for one such face on a film that is much thicker than the mean free path, and doesn't depend on that path. Both are means over the current's directions in the face, unless one is named. A point defect's cross-section is the rise in drift_lost over the flat bare face's, times the area for each defect. The atoms are frozen. Left out are roughness on scales beyond the cell, any conduction by surface states or by a covering layer itself, collisions while an electron lingers at the face, and a thin film's own quantised bands. This method missed its lab check. The main method differed from 14 measured rises in resistivity of thin single-crystal films, of 6 elemental metals, by a factor of 1.8 on average (all too low), with a guessed roughness or cover and the other face diffuse. In the one magnet it was over fourfold too low. It differed from 12 measured effects of covering or roughening a face by a factor of 2.0 on average, and on differences between one metal's covers did hardly better than predicting none. Nearly all of those measurements are from one laboratory. No compound has a firm check. Earlier calculations of scattering at faces missed too. For adsorbates in eight small cells, a cutoff of 570 eV, a thicker slab and a denser self-consistent mesh each moved drift_lost by at most 1.5%, four times the summed k-points by at most 3% (but one bare face's by 7%), and a deeper and finer relaxation by at most 6%. Cells 1.5 times as wide moved it by at most 3% for four rough faces and by +13% for an oxidised one, and raised four lone adsorbates' cross-sections by 0 to 23%. A smearing of 0.2 eV can itself change a face's reflections. Quantum wave packets, in tight-binding models fitted to DFT, were run on wide unrelaxed films 4 to 10 nm thick, with a lifetime of 15 fs. Their rise over the bulk's resistivity was the following multiple of this model's for the same finite film: 1.07 to 1.4 for rough Cu(111) and Cu(100), 1.4 to 1.6 for rough Rh(111), 1.6 to 2.4 for rough Mo(100), 0.8 to 0.9 for flat Cu(111), 1.2 to 1.3 for flat Rh(111), and 1.6 to 1.9 for flat Mo(100). On flat Cu(100) they gave a rise of 2 to 4%, where this model gives under 0.5%."}, {"for": ["an ordered layer of H, with one on each of the face's smallest repeats", "an ordered layer of O, with one on each of the face's smallest repeats"], "about": "Plane-wave PAW DFT in the DFT code gave the probabilities with which the face reflects each Bloch state at the Fermi level of a half-infinite crystal into each other one. Boltzmann's equation then gave what that costs a current along the face, with the crystal's own band velocities and one mean free path for all states. Nothing is fitted. Structures were relaxed in r²SCAN (with rVV10 under a sheet), in cells about 1 nm wide, but for steps and ordered layers. A learned potential first relaxed any defects and roughness, and annealed or melted any cover that was laid at random, which may have ordered. All methods share those structures. Faces and their endings were chosen by their geometry, and not by their energies. drift_lost is 0 for a face that keeps every electron's velocity along it, and 1 for a diffuse one, and it passes 1 where electrons are turned back. One minus it is the specularity that gives a thick film the same resistivity under Fuchs' boundary condition on this crystal's own Fermi surface. That isn't the one that the free-electron formula would fit, nor the share that keeps its wavevector. The added resistivity times the thickness is for one such face on a film that is much thicker than the mean free path, and doesn't depend on that path. Both are means over the current's directions in the face, unless one is named. A point defect's cross-section is the rise in drift_lost over the flat bare face's, times the area for each defect. The atoms are frozen. Left out are roughness on scales beyond the cell, any conduction by surface states or by a covering layer itself, collisions while an electron lingers at the face, and a thin film's own quantised bands. This method missed its lab check. The main method differed from 14 measured rises in resistivity of thin single-crystal films, of 6 elemental metals, by a factor of 1.8 on average (all too low), with a guessed roughness or cover and the other face diffuse. In the one magnet it was over fourfold too low. It differed from 12 measured effects of covering or roughening a face by a factor of 2.0 on average, and on differences between one metal's covers did hardly better than predicting none. Nearly all of those measurements are from one laboratory. No compound has a firm check. Earlier calculations of scattering at faces missed too. For adsorbates in eight small cells, a cutoff of 570 eV, a thicker slab and a denser self-consistent mesh each moved drift_lost by at most 1.5%, four times the summed k-points by at most 3% (but one bare face's by 7%), and a deeper and finer relaxation by at most 6%. Cells 1.5 times as wide moved it by at most 3% for four rough faces and by +13% for an oxidised one, and raised four lone adsorbates' cross-sections by 0 to 23%. A smearing of 0.2 eV can itself change a face's reflections. Quantum wave packets, in tight-binding models fitted to DFT, were run on wide unrelaxed films 4 to 10 nm thick, with a lifetime of 15 fs. Their rise over the bulk's resistivity was the following multiple of this model's for the same finite film: 1.07 to 1.4 for rough Cu(111) and Cu(100), 1.4 to 1.6 for rough Rh(111), 1.6 to 2.4 for rough Mo(100), 0.8 to 0.9 for flat Cu(111), 1.2 to 1.3 for flat Rh(111), and 1.6 to 1.9 for flat Mo(100). On flat Cu(100) they gave a rise of 2 to 4%, where this model gives under 0.5%."}], "members": [{"member": "flat and bare", "r²SCAN": 0.31, "PBEsol": 0.333, "LAK": 0.293}, {"member": "an ordered layer of H, with one on each of the face's smallest repeats", "note": "It has one in each 12.2 Å². The layer's amount and order were imposed, and its stability wasn't tested. The layer was given the face's own period, so it can change no wavevector along it, as one with a moiré or with disorder could.", "r²SCAN": 0.308, "PBEsol": 0.332, "LAK": 0.291}, {"member": "an ordered layer of O, with one on each of the face's smallest repeats", "note": "It has one in each 12.2 Å². The layer's amount and order were imposed, and its stability wasn't tested. The layer was given the face's own period, so it can change no wavevector along it, as one with a moiré or with disorder could.", "r²SCAN": 0.308, "PBEsol": 0.336, "LAK": 0.286}], "agreement": {"margin": 0.02, "all methods": {"on_each_member's_sign": {"agree": 3, "disagree": 0}, "on_each_pair's_order": {"agree": 0, "disagree": 0, "too_close_to_tell": 3}}, "PBEsol against r²SCAN": {"on_each_member's_sign": {"agree": 3, "disagree": 0}, "on_each_pair's_order": {"agree": 0, "disagree": 0, "too_close_to_tell": 3}, "mean_difference": 0.025, "mean_absolute_difference_as_percent_of_the_mean_size": 8.1, "mean_absolute_difference_in_changes_between_members_as_percent_of_their_mean_size": null}, "LAK against r²SCAN": {"on_each_member's_sign": {"agree": 3, "disagree": 0}, "on_each_pair's_order": {"agree": 0, "disagree": 0, "too_close_to_tell": 3}, "mean_difference": -0.0187, "mean_absolute_difference_as_percent_of_the_mean_size": 6.0, "mean_absolute_difference_in_changes_between_members_as_percent_of_their_mean_size": null}}}]}